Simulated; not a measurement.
{"property": "binding energies and charge levels of a defect pair", "host": "Hf₀.₅Zr₀.₅O₂ in hafnia's polar orthorhombic form, with Hf and Zr in alternate (001) planes", "formula": "HfZrO4", "space_group": "Pc", "defect": "Y on a site of Zr next to Y on a site of Zr", "symbol": "Y_Zr–Y_Zr", "method": "The defects' values and the gaps are calculated by DFT, and not measured. The main ones are the hybrid HSE06's, with PBE0's and r²SCAN's beside them where those were obtained. The program is the DFT code, a plane-wave PAW code, at 420 eV, with one mean-value k-point in each supercell. In every functional the cell is held at r²SCAN's lattice, and the host's sites and the distances between them are r²SCAN's. At each charge r²SCAN relaxed many starts in the small cell (sites, bonds made or broken, spins and random moves), and the best of those in the main cell. HSE06 then relaxed the best few at the charges that might be stable, with further starts where a carrier might settle on one atom. PBE0, whose gap is wider, relaxed HSE06's lowest states again. Charged cells have Kumagai and Oba's correction (Phys. Rev. B 89, 195205), by our own code, with the static permittivity. Band edges are the perfect crystal's in the same functional, a hybrid's from a coarse mesh plus r²SCAN's change to a fine one, and they aren't shifted to the measured gap. As a check of the size, r²SCAN's lowest structures were relaxed again in the large cell. There is no spin–orbit coupling, dispersion term or vibrational energy. Each run's spin is collinear and fixed. Open shells with no net spin were tried only on dangling bonds in a covalent crystal, or where some moments had turned over by themselves. Holes on separate anions were mostly tried only with parallel spins, so their net spin is undecided.", "known_error": "Against 60 measured levels of pairs, most of them in Si and none a deep one in an oxide, this method's HSE06 missed by 0.09 eV on average and by at most 0.42, so close levels or spins may be in the wrong order, and 14 of the 60 came out metastable or at or beyond a band's edge. Against 18 measured binding energies HSE06 missed by 0.21 eV on average and by at most 0.74, nearly always binding too strongly. Other functionals' values weren't checked against measurements. Levels in wide-gap oxides and nitrides are probably less sure, since they move with the share of exact exchange. The large cell moved about 95% of r²SCAN's levels and bindings by 0.09 eV or less, though it tends to move a layered host's further. Searching 61 defects again, with three times the random moves, found a lower state in HSE06 for 5 of them, by 0.2 to 0.5 eV, and at 7 of 183 stable charges.", "definitions": "The two parts are nearest neighbours of their kinds of site, and an interstitial lies beside its partner or on an atom beside it. A binding energy is the separate parts' energy less the pair's, so it's positive where they attract. At a fixed charge the parts share it in the cheapest way that their counted states allow, which may leave a hole (h⁺) or an electron (e⁻) to the crystal. At a given Fermi level each has its own stable charge, and electrons come and go at that level. A neutral defect is the lowest of its neutral state and its charged ones with their carriers given to the crystal, at the band's edge or self-trapped. Each charge has the lowest sites, shape and spin that were found for it, so a level may join states on unlike sites. Levels are thermodynamic. Stable charges, structures and unlabelled values are HSE06's. A level at or just beyond an edge is of a localised state, and may lie inside the real gap, above all where HSE06's is too narrow. Another functional's values are for the same charges, from its own valence band, and may lie outside its own gap. They're left out where no such state was obtained in it, or its lowest isn't counted. A state isn't counted if a carrier has over 30% of its weight spread on the far half of the atoms, so shallow, hydrogen-like levels are missing, and such a donor or acceptor shows as charged across the gap. Nor is one in which the host breaks down at an extreme charge, by joining its anions with more holes than the parts bring or by further atoms leaving their sites, though most that have a milder charge's shape do count, as do most pairs with v_O at +2. Such states weren't searched in full. A state's energy is its cell's less the perfect cell's, with its electrons exchanged at the valence band's top and no reservoir for its atoms. Its nearest atoms are in Å from its middle. An atom's moment is the spin in its share of the cell, which can be a neighbour's dangling bond's. A small v is a vacancy.", "notes_with_values_in_HSE06_unless_they_name_another_method": ["At charges of +5 and above the search is much less sure in this polar host. In HSE06, like defects in polar HfO₂ and Hf₀.₅Zr₀.₅O₂ differed there by up to 2 eV.", "Some of these results are doubtful; see the notes after them."], "band_gap_eV": {"HSE06": 5.58, "PBE0": 6.35, "r2SCAN": 4.47}, "binding_energies": {"at_fixed_charge": [{"reaction": "Y_Zr(0) + Y_Zr(+1) → Y_Zr–Y_Zr(+1)", "doubt": "Undecided, since in HSE06 it would move by -0.7 eV with the rearranged states that aren't counted.", "binding_eV": {"HSE06": 0.9, "PBE0": 0.9, "r2SCAN": 0.34, "r2SCAN_in_the_large_cell": 0.35}}, {"reaction": "Y_Zr(0) + Y_Zr(0) → Y_Zr–Y_Zr(0)", "doubt": "Undecided, since in HSE06 it would move by -0.5 eV with the rearranged states that aren't counted.", "binding_eV": {"HSE06": 0.74, "PBE0": 0.74, "r2SCAN": 0.18, "r2SCAN_in_the_large_cell": 0.19}}, {"reaction": "Y_Zr(-1) + Y_Zr(-1) → Y_Zr–Y_Zr(-2)", "binding_eV": {"HSE06": -0.17, "PBE0": -0.17, "r2SCAN": -0.17, "r2SCAN_in_the_large_cell": -0.19}}], "by_fermi_level_in_HSE06": [{"fermi_level": "the host's own trapped hole's", "reaction": "Y_Zr(+1) + Y_Zr(+1) + e⁻ → Y_Zr–Y_Zr(+1)", "doubt": "Undecided, since in HSE06 it would move by -1.4 eV with the rearranged states that aren't counted.", "binding_eV": {"HSE06": 0.82}}, {"fermi_level": "mid-gap", "reaction": "Y_Zr(-1) + Y_Zr(-1) → Y_Zr–Y_Zr(-2)", "binding_eV": {"HSE06": -0.17}}, {"fermi_level": "the conduction band's bottom", "reaction": "Y_Zr(-1) + Y_Zr(-1) → Y_Zr–Y_Zr(-2)", "binding_eV": {"HSE06": -0.17}}], "between_neutral_defects_in_HSE06": {"binding_eV": {"HSE06": 0.74}, "with_their_carriers_in_the_crystal": []}}, "stable_charges_in_HSE06": [1, 0, -2], "charge_transition_levels": [{"transition": "(+1/0)", "above_valence_band_eV": {"HSE06": 0.59, "PBE0": 0.97, "r2SCAN": 0.01, "r2SCAN_in_the_large_cell": 0.04}, "below_conduction_band_in_HSE06_eV": 5.0}, {"transition": "(0/-2)", "above_valence_band_eV": {"HSE06": 1.04, "PBE0": 1.42, "r2SCAN": 0.2, "r2SCAN_in_the_large_cell": 0.22}, "below_conduction_band_in_HSE06_eV": 4.54}], "levels_of_metastable_charges_between": [{"transition": "(0/-1)", "above_valence_band_eV": {"HSE06": 1.32, "r2SCAN": 0.22}, "below_conduction_band_in_HSE06_eV": 4.26}, {"transition": "(-1/-2)", "above_valence_band_eV": {"HSE06": 0.76, "r2SCAN": 0.18}, "below_conduction_band_in_HSE06_eV": 4.82}], "parts_alone": {"Y_Zr": {"stable_charges_in_HSE06": [1, 0, -1], "charge_transition_levels": [{"transition": "(+1/0)", "above_valence_band_eV": {"HSE06": 0.42, "PBE0": 0.8, "r2SCAN": -0.14, "r2SCAN_in_the_large_cell": -0.11}, "below_conduction_band_in_HSE06_eV": 5.16}, {"transition": "(0/-1)", "above_valence_band_eV": {"HSE06": 0.58, "PBE0": 0.96, "r2SCAN": 0.02, "r2SCAN_in_the_large_cell": 0.03}, "below_conduction_band_in_HSE06_eV": 5.0}]}}, "states": [{"method": "HSE06", "charge": 1, "stable_for_fermi_levels_eV": [0.0, 0.59], "net_spin_μB": 1, "structure": "One Y lies on a 7-fold site of Zr, with 7 O at 2.15 to 2.36 Å. One Y lies on a 7-fold site of Zr, with 8 O at 2.12 to 2.88 Å. Those two atoms are 3.74 Å apart. Of the host's other atoms, these have drawn together: O–O from 2.72 to 1.46 Å. Of the host's other atoms, these have drawn apart: O–Hf from 2.14 to 3.08 Å. Its largest moments, in μB, are 0.61 on O and 0.31 on O.", "energy_eV": {"HSE06": 674.216}, "of_which_Kumagai_Oba_correction_eV": 0.064, "nearest_atoms": ["Y 1.27 1.37 -0.01", "Y -1.27 -1.37 0.01", "O -0.71 0.47 -0.88", "O 2.12 -0.44 -0.81", "O 0.10 -2.42 1.32", "O 2.71 2.43 1.31", "O -2.48 -2.72 -1.33", "O 0.15 2.84 -1.36", "O -2.60 -2.71 1.33", "O 0.28 -2.39 -1.34", "O -3.04 -0.18 -0.89", "O 0.04 2.82 1.31", "O 0.38 0.19 1.79", "O 2.91 2.43 -1.33", "O -2.33 -0.04 1.81", "O -3.75 0.24 1.67"], "next_state_found": {"method": "HSE06", "higher_by_eV": {"HSE06": 0.03}, "net_spin_μB": 1, "structure": "One Y lies on a 7-fold site of Zr, with 8 O at 2.19 to 2.98 Å. One Y lies on a 7-fold site of Zr, with 8 O at 2.11 to 2.83 Å. Those two atoms are 4.02 Å apart. Of the host's other atoms, these have drawn together: O–O from 2.73 to 1.45 Å. Of the host's other atoms, these have drawn apart: Zr–O from 2.16 to 3.18 Å. Its largest moments, in μB, are 0.70 on O and 0.10 on O."}}, {"method": "HSE06", "charge": 0, "stable_for_fermi_levels_eV": [0.59, 1.04], "net_spin_μB": 0, "structure": "One Y lies on a 7-fold site of Zr, with 8 O at 2.16 to 3.05 Å. One Y lies on a 7-fold site of Zr, with 8 O at 2.11 to 2.92 Å. Those two atoms are 3.72 Å apart. Of the host's other atoms, these have drawn together: O–O from 2.72 to 1.46 Å. Of the host's other atoms, these have drawn apart: O–Hf from 2.14 to 3.04 Å.", "energy_eV": {"HSE06": 674.803}, "of_which_Kumagai_Oba_correction_eV": 0, "nearest_atoms": ["Y 1.30 1.32 0.01", "Y -1.30 -1.32 -0.01", "O -0.48 0.41 -0.89", "O 2.19 -0.47 -0.81", "O 0.09 -2.43 1.32", "O 2.73 2.41 1.35", "O -2.47 -2.78 -1.29", "O -3.15 -0.29 -0.84", "O 0.17 2.84 -1.33", "O 0.05 2.79 1.33", "O 0.28 -2.43 -1.32", "O 0.39 0.16 1.84", "O 2.93 2.41 -1.30", "O -2.60 -2.74 1.36", "O -2.33 -0.08 1.86", "O -3.75 0.24 1.77"], "next_state_found": {"method": "HSE06", "higher_by_eV": {"HSE06": 0.03}, "net_spin_μB": 0, "structure": "One Y lies on a 7-fold site of Zr, with 8 O at 2.19 to 3.01 Å. One Y lies on a 7-fold site of Zr, with 8 O at 2.11 to 2.93 Å. Those two atoms are 4.02 Å apart. Of the host's other atoms, these have drawn together: O–O from 2.73 to 1.45 Å. Of the host's other atoms, these have drawn apart: Zr–O from 2.16 to 3.19 Å."}}, {"method": "HSE06", "charge": -1, "stable_for_fermi_levels_eV": null, "net_spin_μB": 1, "structure": "One Y lies on a 7-fold site of Zr, with 7 O at 2.16 to 2.35 Å. One Y lies on a 7-fold site of Zr, with 8 O at 2.15 to 3.05 Å. Those two atoms are 3.57 Å apart. Its largest moments, in μB, are 0.69 on O and 0.23 on O.", "energy_eV": {"HSE06": 676.122}, "of_which_Kumagai_Oba_correction_eV": 0.086}, {"method": "HSE06", "charge": -2, "stable_for_fermi_levels_eV": [1.04, 5.58], "net_spin_μB": 0, "structure": "One Y lies on a 7-fold site of Zr, with 7 O at 2.17 to 2.34 Å. One Y lies on a 7-fold site of Zr, with 7 O at 2.15 to 2.38 Å. Those two atoms are 3.57 Å apart.", "energy_eV": {"HSE06": 676.883}, "of_which_Kumagai_Oba_correction_eV": 0.299, "nearest_atoms": ["Y -1.32 -1.20 -0.01", "Y 1.32 1.20 0.01", "O 2.19 2.98 -0.84", "O -0.46 -3.03 -0.80", "O 0.07 -0.17 1.37", "O 2.75 0.11 1.30", "O 0.22 -0.19 -1.39", "O 0.65 2.25 1.93", "O -3.19 -2.24 -0.82", "O -1.97 -2.23 1.94", "O -0.56 2.23 -0.82", "O -2.50 0.25 -1.35", "O -2.65 0.21 1.30", "O 2.94 0.10 -1.34"], "next_state_found": {"method": "HSE06", "higher_by_eV": {"HSE06": 0.05}, "net_spin_μB": 0, "structure": "One Y lies on a 7-fold site of Zr, with 7 O at 2.12 to 2.38 Å. One Y lies on a 7-fold site of Zr, with 7 O at 2.17 to 2.35 Å. Those two atoms are 3.74 Å apart."}}], "search": {"charges_tried": [-4, -3, -2, -1, 0, 1, 2], "r2SCAN_relaxations_in_the_small_cell": 340, "r2SCAN_relaxations_in_the_main_cell": 39, "HSE06_relaxations": 38}, "host_crystal": {"lattice": "relaxed in r²SCAN", "primitive_cell_Å": ["0.0000 5.0513 0.0000", "-0.0078 0.0000 5.0786", "5.2656 0.0000 -0.0080"], "atoms_Å": ["Hf 0.1747 1.1744 0.0010", "Zr 5.1052 3.8692 2.5347", "Zr 2.4724 1.1821 2.5387", "Hf 2.8075 3.8769 -0.0031", "O 0.6838 2.1651 1.8207", "O 4.5383 2.8609 4.3656", "O 1.9054 2.1904 4.3696", "O 3.3166 2.8862 1.8166", "O 1.2180 4.8622 3.8199", "O 4.0558 0.1906 1.2611", "O 1.4230 4.8608 1.2651", "O 3.8508 0.1891 3.8159"], "static_permittivity_in_r2SCAN_xx_yy_zz": [20.5, 25.8, 24.5], "supercells": {"small": {"atoms": 96, "nearest_image_Å": 10.5}, "main": {"atoms": 144, "nearest_image_Å": 12.5, "matrix": [[-2, 1, -1], [1, -2, -1], [-1, -2, 1]], "k_point": [0.188, 0.187, -0.25]}, "large": {"atoms": 312, "nearest_image_Å": 16}}}, "notes_on_the_results": {"notes_with_values_in_HSE06_unless_they_name_another_method": ["Y_Zr–Y_Zr(+1) has more bonds between the host's anions than at -2, so its further holes may be held by the rearranged host as much as by the defect.", "Y_Zr(+1) has a state in which atoms of the host have joined or left their sites to take the further holes, which isn't counted. It would lie under the less positive charges for a Fermi level below 0.84 eV. The state that is given lies 0.67 eV above it.", "Y_Zr(+2) has a state in which atoms of the host have joined or left their sites to take the further holes, which isn't counted. It would lie under the less positive charges for a Fermi level below 0.69 eV.", "In HSE06 the host traps a hole by itself, 0.34 eV from the band's edge, so a further one that a defect holds no more than 0.05 eV deeper isn't counted."]}, "run_times": ["search of many r²SCAN relaxations, four at a time, in the small cell, 8 runs (96 atoms): 1,389 to 3,790 s each on 16 vCPUs (AMD EPYC).", "r²SCAN relaxation, in the main cell, 40 runs: 64 to 772 s each on 8 vCPUs (AMD EPYC, Intel Xeon).", "HSE06 band edges, in the primitive cell (12 atoms): 27 s on 32 vCPUs (AMD EPYC).", "r²SCAN band edges, in the primitive cell, 2 runs (12 atoms): 9 to 48 s each on 32 vCPUs (AMD EPYC).", "HSE06 relaxation, in the main cell, 39 runs: 6 to 26 s each on one H100.", "r²SCAN relaxation, in the large cell: 78 s on 32 vCPUs (AMD EPYC).", "r²SCAN relaxation, in the large cell, 4 runs: 6 to 17 s each on one H100.", "PBE0 relaxation, in the main cell, 5 runs: 6 to 11 s each on one H100.", "PBE0 band edges, in the primitive cell (12 atoms): 24 s on 32 vCPUs (AMD EPYC)."]}